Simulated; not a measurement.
{"formula": "Fe5Co2", "space_group": "C2/m", "property": "magnetocrystalline anisotropy and orbital moments", "method": {"name": "r²SCAN with spin–orbit coupling, in the projected form, by second variation, summed by tetrahedra, without the spins' canting", "program": "dft", "known_error": "On 20 ferromagnetic metals in our tests, given their measured structures and orders, it had the measured easy direction for 16 and the anisotropy constant within a factor of two for 10, but another order can reverse its sign. r²SCAN has no unique form for spins that can tilt. On 60 random magnets with small cells, in the DFT code but with smearing, older PAW data and coarser k-meshes, the spin–orbit part in its multicollinear form, which we trust less, differed from the projected form's by a median of 21%, and had the other sign for 6."}, "notes": ["The anisotropy field is 2K/M, the magnetic hardness is √(K/μ₀M²), and the bound on the energy product is for a coercivity as large as that field.", "The anisotropy is for 0 K, and includes the dipolar energy. We haven't tested the orbital moments against measurements.", "An element's sites are numbered as they come in the structure.", "The remaining notes are on the crystal's structure and ground state.", "r²SCAN puts the magnetic metals Cr, Fe and Co too low in energy beside many of their compounds, so one that has been made can seem unstable, most of all where that element is among its competing phases.", "r²SCAN can give a metal moments that are too large, or that the real one lacks, and can choose the wrong order."], "values": {"anisotropy_constant_MJ_per_m3": 0.18, "anisotropy_energy_meV_per_magnetic_atom": 0.013, "easy_axis": "[0.29 0 1]", "direction_is_clear_of_the_k_point_error": true, "anisotropy_field_T": 0.19, "magnetic_hardness_parameter": 0.19, "bound_on_the_energy_product_kJ_per_m3": 341, "spin_magnetisation_T": 2.49, "orbital_moments_μB": {"spins along [0.29 0 1]": {"Fe1": 0.049, "Fe2": 0.05, "Fe3": 0.052, "Co": 0.077}, "spins along b": {"Fe1": 0.049, "Fe2": 0.05, "Fe3": 0.05, "Co": 0.075}}}, "structure": {"cell": {"a": 16.36, "b": 4.006, "c": 2.465, "beta": 95.95}, "sites": [["Fe", "2a", 0, 0, 0], ["Fe", "4i", 0.1453, 0, 0.4222], ["Fe", "4i", 0.4276, 0, 0.2792], ["Co", "4i", 0.286, 0, 0.8581]], "relaxed_in": "r²SCAN", "starting_structure": "a calculated one from the Alexandria database"}, "ground_state": {"method": "r²SCAN", "program": "dft", "energy_above_hull_meV_per_atom": 58, "magnetic_order": "ferromagnetic"}, "notes_on_the_results": {"notes": ["Spin–orbit coupling is added to the collinear state by second variation. In r²SCAN the spin moments within atomic spheres are Fe1 2.75, Fe2 2.85, Fe3 2.80, Co 2.04 μB. The magnetic atoms are taken to be those of Fe1, Fe2, Fe3 and Co.", "The easiest direction is [0.29 0 1]. Spins along b cost 0.0132 meV per magnetic atom more, and along [−0.07 0 1], the hardest, 0.0132. The barrier between the first two is K = 0.184 MJ/m³, to within about 0.029 from the k-points and how they are summed.", "In meV per magnetic atom, the energy along b less that along [0.29 0 1] is made of +0.0160 from spin–orbit coupling in second variation with smearing, −0.0013 from removing the smearing and −0.0015 from the dipolar fields between the atoms (without a sample's shape). Half the change in each element's spin–orbit energy is Fe +0.0182, Co −0.0025. That splits what two elements cause together equally between them, and would add up to the first part if second order were exact.", "Orbital moments are means over a site's atoms, projected on orthogonalised (Löwdin) atomic orbitals, in second variation, and positive where parallel to the atom's spin.", "The dipolar part is summed over the spin density of the run without spin–orbit coupling. It leaves out each atom's field on itself, taking an atom to be all the points that lie nearest to it. With touching spheres as the atoms, it would be −0.0016 meV per magnetic atom, in place of −0.0015.", "In its projected form, r²SCAN sees the spin density only along the direction that is being tested, so a tilt of the spins away from that direction has no exchange field. Symmetry lets the spins cant when they lie along some of these directions. The projected form leaves out the energy of that canting, which can exceed the whole anisotropy, and reverse its sign.", "The finest k-mesh has 3,888 points. The directions' energies are summed on it by tetrahedra, which have no smearing but converge more slowly with the k-mesh. The density, the spin and orbital moments and the elements' shares have a Gaussian smearing of 0.1 eV. The PAW data and the cutoff, of 561 eV, are the defaults of the DFT code.", "The remaining notes are on the crystal's structure and ground state.", "The crystal lies 58 meV per atom above another structure of this formula, one from Alexandria in space group R-3m."]}, "run_times": {"this_property": ["r²SCAN single point (7 atoms, 486 k-points, spin-polarised): 38 s on 4 vCPUs (Intel Xeon).", "NumPy and SciPy, dipolar sum over the spin density: 3 s on 4 vCPUs (Intel Xeon).", "r²SCAN single point with force-theorem magnetic anisotropy, continued from the converged state (7 atoms, 486 k-points, 3,888-point k-mesh for the non-self-consistent bands, spin-polarised): 7.3 min on 4 vCPUs (Intel Xeon).", "Together these used 32 vCPU-minutes."]}}